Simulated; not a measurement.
{"series": "Knocking N off a free monolayer of h-BN, from atom 26", "what_changes": "the kick's angle from the normal, at one azimuth", "about": "These values are gathered from the members' own records, and the series may have further members that aren't given here. A pair of members is compared in the methods that have both. The methods disagree on it if two put it in opposite orders, each by more than any stated margin, and it's otherwise too close to tell if one is within that margin. Signs are counted likewise. A percentage is null where the mean size is within the margin. Agreement between methods doesn't show that they're right.", "quantities": [{"quantity": "the least kick that takes it off, in eV", "methods_and_checks": ["Molecular dynamics in r²SCAN in VASP, on few k-points, with each threshold found to within 3%. Where surfaces are compared, each has one site, chosen for its few bonds to the host, and beside a foreign atom if any is. It needn't be the easiest site. A group's atoms all get the same velocity, and the threshold for a recoil of just one of them could be quite different. A sample was searched again in other functionals. Three thresholds in r²SCAN were checked against electron-beam damage. A threshold's largest part is the energy to free an atom, which was checked by 24 elements' cohesive energies, without zero-point or spin–orbit terms. In r²SCAN those are a mean of 0.36 eV (6%) off, and the differences between elements 0.51 eV (25%), of which 94% have the right sign. Those differences miss the mark of 20% that was set beforehand. The three thresholds meet theirs, which counts as a pass for a compound's bare sheet, though only one of them is such a sheet."], "members": [{"member": "0°", "note": "Its own record lists doubts.", "r²SCAN": 20.2}, {"member": "25°", "note": "Its own record lists doubts.", "r²SCAN": 20.2}, {"member": "50°", "note": "It probably has to squeeze past another atom.", "r²SCAN": 21.1}]}, {"quantity": "the frozen removal energy, in eV", "methods_and_checks": ["In VASP, on few k-points. The energy to take the kicked atoms far away with every atom frozen, theirs and the slab's, as single points on the r²SCAN structure. The slab and the free atoms are each neutral, and each the lowest that a few starting spins led to. The other methods start from r²SCAN's electronic states, and only rVV10 has long-range dispersion. Nothing relaxes, so it's more than a desorption energy. It can't be measured."], "members": [{"member": "0°", "note": "Its own record lists doubts.", "r²SCAN": 13.19, "r²SCAN+rVV10": 13.24, "PBEsol": 13.56, "RPBE": 12.57, "HSE06": 13.44}, {"member": "25°", "note": "Its own record lists doubts.", "r²SCAN": 13.19, "r²SCAN+rVV10": 13.24, "PBEsol": 13.56, "RPBE": 12.57, "HSE06": 13.44}, {"member": "50°", "r²SCAN": 13.19, "r²SCAN+rVV10": 13.24, "PBEsol": 13.56, "RPBE": 12.57, "HSE06": 13.44}], "agreement": {"margin": 0.1, "all methods": {"on_each_member's_sign": {"agree": 3, "disagree": 0}, "on_each_pair's_order": {"agree": 0, "disagree": 0, "too_close_to_tell": 3}}, "r²SCAN+rVV10 against r²SCAN": {"on_each_member's_sign": {"agree": 3, "disagree": 0}, "on_each_pair's_order": {"agree": 0, "disagree": 0, "too_close_to_tell": 3}, "mean_difference": 0.05, "mean_absolute_difference_as_percent_of_the_mean_size": 0.4, "mean_absolute_difference_in_changes_between_members_as_percent_of_their_mean_size": null}, "PBEsol against r²SCAN": {"on_each_member's_sign": {"agree": 3, "disagree": 0}, "on_each_pair's_order": {"agree": 0, "disagree": 0, "too_close_to_tell": 3}, "mean_difference": 0.37, "mean_absolute_difference_as_percent_of_the_mean_size": 2.8, "mean_absolute_difference_in_changes_between_members_as_percent_of_their_mean_size": null}, "RPBE against r²SCAN": {"on_each_member's_sign": {"agree": 3, "disagree": 0}, "on_each_pair's_order": {"agree": 0, "disagree": 0, "too_close_to_tell": 3}, "mean_difference": -0.62, "mean_absolute_difference_as_percent_of_the_mean_size": 4.7, "mean_absolute_difference_in_changes_between_members_as_percent_of_their_mean_size": null}, "HSE06 against r²SCAN": {"on_each_member's_sign": {"agree": 3, "disagree": 0}, "on_each_pair's_order": {"agree": 0, "disagree": 0, "too_close_to_tell": 3}, "mean_difference": 0.25, "mean_absolute_difference_as_percent_of_the_mean_size": 1.9, "mean_absolute_difference_in_changes_between_members_as_percent_of_their_mean_size": null}}}]}